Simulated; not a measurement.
{"formula": "C5H4ClNO3S", "space_group": "P2_1/c", "property": "band gap", "method": {"name": "HSE06, without phonons or spin–orbit coupling, but for the values that name the coupling", "program": "dft", "known_error": "In our tests on crystals of molecules or rare-gas atoms, HSE06's gap was 2 to 4.6 eV narrower than our G₀W₀'s and 3.8 narrower than one measured band gap, though 0.3 above one edge of absorption."}, "notes": ["Coordinates of k are in the reciprocal axes of the conventional cell."], "values": {"band_gap_eV": 4.28, "gap_type": "indirect", "valence_top_at": "Γ", "conduction_bottom_at": "zone-boundary point k = (0.5, 0, 0)", "least_direct_gap_eV": 4.37, "least_direct_gap_at": "zone-boundary point k = (0.5, 0, 0)", "band_gap_with_spin_orbit_eV": 4.28}, "structure": {"cell": {"a": 7.1, "b": 6.6, "c": 14.607, "beta": 111.37}, "sites": [["C", "4e", 0.0176, 0.2307, 0.4031], ["C", "4e", 0.0861, 0.7107, 0.1978], ["C", "4e", 0.0913, 0.7239, 0.0361], ["C", "4e", 0.297, 0.6919, 0.2361], ["C", "4e", 0.3952, 0.681, 0.1703], ["H", "4e", 0.0221, 0.7394, 0.9572], ["H", "4e", 0.1795, 0.247, 0.9332], ["H", "4e", 0.3658, 0.6843, 0.0244], ["H", "4e", 0.4434, 0.1614, 0.3067], ["O", "4e", 0.3473, 0.1662, 0.1294], ["O", "4e", 0.3731, 0.0168, 0.8942], ["O", "4e", 0.3945, 0.6491, 0.91], ["N", "4e", 0.2915, 0.6946, 0.0736], ["S", "4e", 0.4441, 0.6694, 0.3653], ["Cl", "4e", 0.0519, 0.2062, 0.2279]], "relaxed_in": "r²SCAN+rVV10", "starting_structure": "a measured one from the Crystallography Open Database"}, "ground_state": {"method": "r²SCAN+rVV10", "program": "dft", "energy_above_hull_meV_per_atom": 272, "band_gap_eV": 3.15, "magnetic_order": "none"}, "notes_on_the_results": {"notes": ["Spin–orbit coupling doesn't change the gap in r²SCAN on this structure, and so is taken not to change HSE06's."]}, "run_times": {"this_property": ["HSE06 single point with band energies (60 atoms, 8 k-points, bands at 5 k-points): 63 s on 16 vCPUs (Intel Xeon).", "r²SCAN single point, 2 runs (60 atoms): 10 s (18 k-points) and 47 s (64 k-points) on 16 vCPUs (Intel Xeon).", "r²SCAN single point with band energies, 2 runs (60 atoms, 18 k-points): 10 s (bands at 25 k-points) and 36 s (bands at 58 k-points) on 16 vCPUs.", "r²SCAN+SOC single point with band energies (60 atoms, 18 k-points, with a search for the band edges over many further k-points): 45 s on 16 vCPUs (Intel Xeon).", "Together these used 56 vCPU-minutes.", "Of these, the runs added for a study of the band edges with spin–orbit coupling (methods run: r²SCAN, r²SCAN+SOC) used 39 vCPU-minutes.", "A calculation may also rest on runs that weren't added for it."]}}